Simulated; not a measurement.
{"step": "SiH3CH3* → SiH2CH3* + H*", "covered_by": "CH3*, 6 in the cell, or 5.2 a nm²", "face": "NiSi₂(111)", "about": "Part of a network of reactions for the thermal atomic layer deposition of NiSi2 on itself. The slab was cut from the crystal at rev-vdW-DF2's lattice (a = 5.437 Å), and is 10.9 Å thick, with its lowest 50% of atoms held and Si outermost. In rev-vdW-DF2 it had the lowest surface energy of 18 endings of 9 low-index faces that aren't polar, each in its smallest cell, at chemical potentials midway between those of the film's equilibria with its two neighbouring solids. In rev-vdW-DF2's tests of this slab with Cl, CO and an adatom, a finer k-mesh than the energies' moved an energy of adsorption by up to 0.02 eV (2.5%), a wider cell (where the site was the same) by 0.009 eV (1.1%), and more held layers by 0.01 eV (1.2%), where the percentages are of those energies' mean size.", "method": "Plane-wave PAW DFT in our DFT code. rev-vdW-DF2 made the structures and vibrations, from starts that learned potentials proposed, and r²SCAN+rVV10, optB88-vdW and RPBE are single points on those structures. optB88-vdW is close kin to rev-vdW-DF2, so their agreement shows little. RPBE has no dispersion, so it binds large fragments too weakly, to the slab and to each other. A star marks what is adsorbed. Energies are electronic, with no zero-point energy unless they say so. PET-MAD ran with D3 dispersion. The slab is Ni36Si72, with its lowest 54 atoms held, in a cell of 1.15 nm² by 30 Å, with a dipole correction. Its k-mesh is 2×2 shifted for structures and 3×3 shifted for energies, which are extrapolated from a Gaussian smearing of 0.2 eV. Each energy had a search for lower electronic states. rev-vdW-DF2's also tested for a magnet, and the other methods have spin only where it found one. In a bond or a structure the slab's atoms are marked (s) and the layer's (l), and z is from the slab's highest atom under the layer alone. Atoms count as bonded within 1.22 times the sum of their covalent radii plus 0.1 Å, and hollows of different stacking aren't told apart. Wavenumbers are with the slab held still, so by the reduced mass the stretch of a bond to one of its atoms is too low, by up to about half where that atom is much the lighter. The layer is held still too, so the stretch of a heavy atom's bond to one of its light atoms can be several times too low. The layer's copies are spectators, and whatever the equation names is added to them. Every structure has that same count, which stay whole on the slab but are arranged anew, and its energy is taken against the layer alone, as its own search arranged it, which needn't be the lowest way. What is added can squeeze the spectators into the rest of a small cell, which can cost more than on a wide face at this coverage. Only a metal atom that is added, bare or in a complex, may bond to spectators, and not if one of its ligands is their like. Any other bond to one counts as another species, and so as another step. Whether such a layer would form, or last at a process's temperature, isn't tested here. Each reactant and product is at its lowest found, in a cell of its own with the whole layer. But SiH3CH3* was sought by landing the free molecule, so a lower form may lie behind a barrier. A path may pass through such a form, and the values still count from the given one.", "the_layer_alone_in_rev-vdW-DF2": {"copies_by_their_bonds": {"C to 1 Si": 6}}, "search": "The learned potential PET-MAD began 18 scans and 40 guesses with the bonds half made, tried tops in 96 further arrangements of the spectators, and refined the lowest. DFT tried 3 of its lowest paths, and a lower one may exist. Moves between sites, of the spectators too, are taken to be faster than the step.", "known_errors": ["Against 15 barriers of small molecules on Ru, Rh, Ir and NiAl, derived from measurements (three are those of functionals that match molecular beams, one of them RPBE), the mean absolute error was 0.41 eV (46% of the mean size) in rev-vdW-DF2, 0.50 (55%) in r²SCAN+rVV10, 0.35 (39%) in optB88-vdW and 0.16 (18%) in RPBE. On average rev-vdW-DF2 put the 7 from the gas 0.56 eV (77%) too low, the 5 splittings on the surface 0.29 eV (31%) too low and the 3 recombinations 0.28 eV (22%) too high. In rev-vdW-DF2, 29 differences between them of over 0.2 eV (0.87 on average) were 58% off, and 86% had the right sign. So rev-vdW-DF2 missed our pass mark (0.2 eV and 25%, with differences under 50% off and 85% right in sign). RPBE met it. Trends between faces are barely tested. No measured case had a halogen, a precursor or a large ligand, or was on Mo or a silicide.", "That check is of clean faces. Among spectators only two values were checked, water's binding among O on Ru and CO's barrier to burning among O on Rh (with 0.44 of a layer, against the measured 0.5), and the mean absolute error was 0.18 eV (20% of the mean size) in rev-vdW-DF2, 0.33 (37%) in r²SCAN+rVV10, 0.18 (21%) in optB88-vdW and 0.27 (30%) in RPBE. These are too few for a pass.", "A lower arrangement may exist. A fragment that is no step's reactant has seldom had such a start.", "Of 161 random states and tops on covered faces, a search twice as long from another seed found one lower by over 0.1 eV for 29 (18%), by 1.12 eV at most, and only a higher one for 25. It found one for 1 of the 2 that had none.", "In 14 random cases with no spin in the narrower cells, VASP's r²SCAN+rVV10 gave the saddles' heights over their two ends within 0.008 eV of this program's on average (1.0% of their mean size), and 0.04 eV at worst."], "outcome": "The top is a saddle that was converged on DFT's forces, with a negative curvature along its mode. DFT relaxations from its two sides gave the structures before and after it. Those could stop at 0.05 eV/Å, so either may be a shelf and no true minimum.", "top_above_the_reactants_eV": {"covered": {"rev-vdW-DF2": 0.88, "r²SCAN+rVV10": 0.81, "optB88-vdW": 0.97, "RPBE": 1.22, "range": "0.41 eV, 42% of their mean size (0.16 eV without RPBE)"}, "clean": {"rev-vdW-DF2": 0.73, "r²SCAN+rVV10": 0.67, "optB88-vdW": 0.81, "RPBE": 0.88}}, "top_above_the_free_molecule_eV": {"covered": {"rev-vdW-DF2": 0.61, "r²SCAN+rVV10": 0.52, "optB88-vdW": 0.6, "RPBE": 1.5, "range": "0.98 eV, 121% of their mean size (0.09 eV without RPBE)", "signs": "agree"}, "clean": {"rev-vdW-DF2": 0.46, "r²SCAN+rVV10": 0.4, "optB88-vdW": 0.47, "RPBE": 1.02}}, "top_above_the_products_eV": {"covered": {"rev-vdW-DF2": 1.34, "r²SCAN+rVV10": 1.49, "optB88-vdW": 1.39, "RPBE": 1.29, "range": "0.20 eV, 15% of their mean size (0.15 eV without RPBE)"}, "clean": {"rev-vdW-DF2": 1.48, "r²SCAN+rVV10": 1.65, "optB88-vdW": 1.54, "RPBE": 1.49}}, "reaction_energy_eV": {"covered": {"rev-vdW-DF2": -0.45, "r²SCAN+rVV10": -0.68, "optB88-vdW": -0.42, "RPBE": -0.07, "range": "0.61 eV, 151% of their mean size (0.26 eV without RPBE)", "signs": "agree"}, "clean": {"rev-vdW-DF2": -0.75, "r²SCAN+rVV10": -0.98, "optB88-vdW": -0.73, "RPBE": -0.61}}, "rise_of_the_top_from_the_clean_face_eV": {"rev-vdW-DF2": 0.15, "r²SCAN+rVV10": 0.12, "optB88-vdW": 0.13, "RPBE": 0.47, "range": "0.35 eV, 161% of their mean size (0.03 eV without RPBE)", "signs": "agree"}, "rates": {"about": "By transition-state theory, at kT/h over the highest in free energy of the top and the two sides, with no tunnelling, diffusion or count of equivalent paths. Where two fragments meet, a constant is per site, and is to be multiplied by both coverages. The adsorbate's atoms vibrate harmonically on a rigid slab, with imaginary modes and those under 50 cm⁻¹ raised to that, which understates the entropy of what is loosely bound. They leave out the layer's own vibrations and the entropy of its arrangements.", "°C": [200, 300, 400], "forward": {"rev-vdW-DF2_zero_point_change_to_the_top_eV": -0.08, "rev-vdW-DF2_prefactor_over_the_top_at_300_°C_per_s": "2.5e+11", "log10_rate_constant_per_s": {"rev-vdW-DF2": [2.8, 4.3, 5.4], "r²SCAN+rVV10": [3.6, 4.9, 5.9], "optB88-vdW": [1.8, 3.5, 4.7], "RPBE": [-0.8, 1.3, 2.9], "range": [4.4, 3.6, 3.0], "range_without_RPBE": [1.8, 1.4, 1.2]}}, "backward": {"rev-vdW-DF2_zero_point_change_to_the_top_eV": -0.06, "rev-vdW-DF2_prefactor_over_the_top_at_300_°C_per_s": "1.1e+13", "log10_rate_constant_per_s": {"rev-vdW-DF2": [-0.6, 1.9, 3.6], "r²SCAN+rVV10": [-2.2, 0.5, 2.4], "optB88-vdW": [-1.1, 1.4, 3.2], "RPBE": [-0.1, 2.2, 3.9], "range": [2.1, 1.7, 1.5], "range_without_RPBE": [1.6, 1.4, 1.2]}}, "from_the_gas": {"about": "Of an ideal gas that is trapped at every collision, and then either leaves or takes this step, on 15 sites a nm². It assumes a free way to where the path begins, which may be a ready hole in the layer, so the real chance may be orders of magnitude lower.", "collisions_per_site_and_s_at_10_Pa": [12000.0, 11000.0, 10000.0], "log10_chance_per_collision_if_the_way_in_is_free": {"rev-vdW-DF2": [-9.7, -8.5, -7.6], "r²SCAN+rVV10": [-8.7, -7.7, -6.9], "optB88-vdW": [-9.6, -8.4, -7.5], "RPBE": [-19.1, -16.3, -14.2], "range": [10.4, 8.6, 7.3], "range_without_RPBE": [1.0, 0.8, 0.7]}}}, "in_rev-vdW-DF2": {"apart": {"SiH3CH3*": "it lies clear of the slab", "SiH2CH3*": "Si to 1 Si", "H*": "H to 1 Si"}, "along_the_path": {"before": {"eV_against_the_top_on_the_structures_mesh": -0.85, "parting_Si5–H8_Å": 1.49, "bonded": "it lies clear of the slab"}, "top": {"eV_against_the_top_on_the_structures_mesh": 0.0, "parting_Si5–H8_Å": 1.78, "bonded": "Si to 1 Si; H to 1 Si"}, "after": {"eV_against_the_top_on_the_structures_mesh": -0.94, "parting_Si5–H8_Å": 2.76, "bonded": "Si to 1 Si; H to 1 Ni and 1 Si"}}, "at_the_top": {"bonds_to_the_slab_Å": {"Si5–Si(s)": [2.6], "H8–Si(s)": [1.69]}, "own_bonds_Å": {"C1–H2": 1.1, "C1–H3": 1.1, "C1–H4": 1.1, "C1–Si5": 1.88, "Si5–H6": 1.5, "Si5–H7": 1.5, "Si5–H8": 1.78}, "bader_charge_e": -0.22, "bader_charges_e": {"C1": -0.73, "H2": 0.02, "H3": 0.02, "H4": 0.03, "Si5": 2.35, "H6": -0.64, "H7": -0.65, "H8": -0.63}, "work_function_eV": {"the_layer_alone": 4.17, "with_it": 3.86}, "wavenumbers_cm-1": "679i 64 88 121 127 173 254 493 553 631 681 722 809 842 920 1230 1340 1399 1407 2114 2126 2933 3004 3033", "to_the_nearest_spectators_Å": ["H3–H(l) 2.21", "H7–H(l) 2.25", "Si5–H(l) 2.95"], "structure_Å": "C1 0.00 0.00 3.31; H2 -0.65 -0.46 4.07; H3 0.93 0.33 3.80; H4 0.24 -0.77 2.56; Si5 -0.90 1.45 2.54; H6 -2.38 1.29 2.58; H7 -0.60 2.72 3.29; H8 0.16 2.00 1.21; Si(s) -0.80 1.43 -0.06; H(l) 2.50 0.68 2.29; H(l) 0.16 4.58 2.27; H(l) -2.78 -0.80 2.23"}}, "notes": ["In RPBE the reactant lies above the free molecule at this structure, so barriers and rates from that state mean little there."], "run_times": ["a search for a fragment's layers with the learned potential PET-MAD (180 atoms): 7,710 s on 16 vCPUs (AMD EPYC).", "anneals by molecular dynamics, and relaxations with a learned potential, and not DFT (132 atoms): 97 s on one shared H100.", "relaxations with a learned potential, and not DFT (132 atoms): 1 s on one shared H100.", "rev-vdW-DF2 relaxation of a slab in our DFT code, 3 runs (132 atoms): 87 to 113 s each on 16 vCPUs (AMD EPYC).", "rev-vdW-DF2 single point on a slab in our DFT code, with a search for lower electronic states, 4 runs (132 to 140 atoms): 112 to 587 s each on 16 vCPUs (AMD EPYC, Intel Xeon).", "a search for a fragment's poses with the learned potential PET-MAD (116 atoms): 370 s on 16 vCPUs (AMD EPYC).", "a search for a step's saddles with the learned potential PET-MAD, 2 runs (116 to 140 atoms): 1,552 to 3,160 s each on 16 vCPUs (AMD EPYC, Intel Xeon).", "a search for a fragment's poses among spectators with the learned potential PET-MAD (140 atoms): 439 s on 16 vCPUs (Intel Xeon).", "rev-vdW-DF2 search for a saddle and its ends in our DFT code, with the learned potential PET-MAD choosing the steps (140 atoms): 983 s on 16 vCPUs (AMD EPYC).", "r²SCAN+rVV10 single point on a slab in our DFT code, with a search for lower electronic states, 2 runs (132 to 140 atoms): 295 to 320 s each on 16 vCPUs (Intel Xeon).", "optB88-vdW single point on a slab in our DFT code, with a search for lower electronic states, 2 runs (132 to 140 atoms): 62 to 144 s each on 16 vCPUs (AMD EPYC, Intel Xeon).", "RPBE single point on a slab in our DFT code, with a search for lower electronic states, 2 runs (132 to 140 atoms): 89 to 96 s each on 16 vCPUs (Intel Xeon).", "rev-vdW-DF2 force constants of an adsorbate by finite differences in our DFT code, 2 runs (140 atoms): 676 to 685 s each on 16 vCPUs (Intel Xeon)."]}